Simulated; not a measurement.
{"formula": "Ca3IrAl3Ge2", "space_group": "P-62m", "property": "electric field gradients and quadrupole couplings", "method": {"name": "r²SCAN", "program": "dft", "known_error": "These runs use's own PAW data, which differ from the ground state's."}, "notes": ["The gradients are for atoms at rest. Vzz is the tensor's principal value of largest size. A coupling is the size of eQVzz/h, for the isotope's tabulated quadrupole moment Q (Stone, IAEA, INDC(NDS)-0833, 2021).", "Spin–orbit coupling is left out, which can move the gradients at and beside Ir. In our tests it moved some heavy elements' by next to nothing, and Bi's in Bi₂Se₃ by over half."], "caution": "Some of these results are doubtful; see the notes after them.", "structure": {"cell": {"a": 6.939, "c": 4.34}, "sites": [["Ca", "3f", 0.4225, 0, 0], ["Ir", "1a", 0, 0, 0], ["Al", "3g", 0.7729, 0, 0.5], ["Ge", "2d", "1/3", "2/3", 0.5]], "relaxed_in": "r²SCAN", "starting_structure": "a calculated one from the Alexandria database"}, "values": {"sites": {"Ca": {"Vzz_1e21_V_per_m2": -0.45, "asymmetry": 0.14, "isotope": "43Ca", "quadrupole_coupling_size_MHz": 0.445, "highest_NQR_line_MHz": 0.095}, "Ir": {"Vzz_1e21_V_per_m2": -15.4, "asymmetry": 0.0, "Vzz_axis": "along c", "isotope": "191Ir", "quadrupole_coupling_size_MHz": 304, "highest_NQR_line_MHz": 152}, "Al": {"Vzz_1e21_V_per_m2": -2.17, "asymmetry": 0.54, "isotope": "27Al", "quadrupole_coupling_size_MHz": 7.69, "highest_NQR_line_MHz": 2.2}, "Ge": {"Vzz_1e21_V_per_m2": -13.6, "asymmetry": 0.0, "isotope": "73Ge", "quadrupole_coupling_size_MHz": 64.7, "highest_NQR_line_MHz": 10.8}}}, "ground_state": {"method": "r²SCAN", "program": "dft", "energy_above_hull_meV_per_atom": 75, "magnetic_order": "none"}, "notes_on_the_results": {"notes": ["By Löwdin's projections in the DFT code, Ir's d orbitals hold 8.22 electrons, and dxy + dx²−y² − (dxz + dyz)/2 − dz² is +0.15, with z along the axis of Vzz. These counts move charge from anions to cations, so they compare only between sites with like neighbours, and to about 0.03 electron. A positive imbalance makes Vzz more positive, but uneven p orbitals, which aren't counted, often outweigh it.", "The gradient at Ir is less sure than the known error says.", "At Ca, Al and Ge, a coarser mesh of k-points may change the gradient by up to a quarter, or by 0.04 × 10²¹ V/m² where it is small."]}, "run_times": {"this_property": ["r²SCAN single point with electric field gradients (9 atoms, 2,736 k-points): 1.8 min on 4 vCPUs (Intel Xeon).", "r²SCAN single point with electric field gradients on a coarser k-mesh as a check (9 atoms, 1,215 k-points): 53 s on 4 vCPUs (Intel Xeon).", "r²SCAN single point (9 atoms, 588 k-points): 20 s on 4 vCPUs (AMD EPYC).", "Together these used 12 vCPU-minutes."]}}